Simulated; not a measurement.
{"series": "Capture at the (-1/-2) level of v_O in Hf₀.₅Zr₀.₅O₂ in hafnia's polar orthorhombic form, with Hf and Zr in alternate (001) planes, alone and with a neighbouring defect", "what_changes": "the neighbour", "about": "These values are gathered from the members' own records, and the series may have further members that aren't given here. A pair of members is compared in the methods that have both. The methods disagree on it if two put it in opposite orders, each by more than any stated margin, and it's otherwise too close to tell if one is within that margin. Signs are counted likewise. A percentage is null where the mean size is within the margin. Agreement between methods doesn't show that they're right.", "quantities": [{"quantity": "the level above the valence band, in eV", "methods_and_checks": ["DFT, in supercells of 120 to 224 sites, with the screened hybrid HSE06, r²SCAN with 1/ε∞ of exact exchange (DD-r²SCAN), the middle-range hybrid HISS and plain r²SCAN. Each has its own band edges and its own curves, along the line between the two charges' minima. A small v is a vacancy. HSE06's levels passed their lab check, missing 55 measured ones, mostly in Si, Ge and GaN, by 0.13 eV on average (10% of the gap), while HISS's and r²SCAN's failed it. HSE06's differences within a host missed by 0.14 eV, nearly their own mean size, its only three in oxides were about 0.4 eV too shallow, and no gate oxide or silicon nitride was checked."], "members": [{"member": "v_O", "note": "It lies on site 3 of O's 4 kinds (2 Hf and 2 Zr at a mean 2.19 Å in the crystal). It's outside the gap in r²SCAN.", "HSE06": 5.29, "DD-r²SCAN": 5.73, "HISS": 6.03, "r²SCAN": 4.48}, {"member": "v_Hf–v_O", "note": "It lies on site 2 of O's 4 kinds (2 Hf and 1 Zr at a mean 2.11 Å in the crystal). -1 is never the stable charge. Its own record has further notes.", "HSE06": 1.32, "DD-r²SCAN": 1.72, "HISS": 1.87, "r²SCAN": 0.63}, {"member": "v_O–v_Zr", "note": "It lies on site 1 of O's 4 kinds (1 Hf and 2 Zr at a mean 2.11 Å in the crystal). -1 is never the stable charge. Its own record has further notes.", "HSE06": 1.37, "DD-r²SCAN": 1.77, "HISS": 1.93, "r²SCAN": 0.67}, {"member": "N_O–v_O", "note": "It lies on site 3 of O's 4 kinds (2 Hf and 2 Zr at a mean 2.19 Å in the crystal) and site 4 of O's 4 kinds (2 Hf and 2 Zr at a mean 2.19 Å in the crystal). Its own record has further notes.", "HSE06": 5.33, "DD-r²SCAN": 5.71, "HISS": 6.06, "r²SCAN": 4.46}, {"member": "Si_Hf–v_O", "note": "It lies on site 2 of O's 4 kinds (2 Hf and 1 Zr at a mean 2.11 Å in the crystal). Its own record has further notes. In Si_Hf–v_O(-2), Si has left its site.", "HSE06": 4.8, "DD-r²SCAN": 5.29, "HISS": 5.59, "r²SCAN": 4.03}, {"member": "Sc_Hf–v_O", "note": "It lies on site 3 of O's 4 kinds (2 Hf and 2 Zr at a mean 2.19 Å in the crystal). Its own record has further notes.", "HSE06": 5.33, "DD-r²SCAN": 5.71, "HISS": 6.07, "r²SCAN": 4.45}, {"member": "Ga_Hf–v_O", "note": "It lies on site 2 of O's 4 kinds (2 Hf and 1 Zr at a mean 2.11 Å in the crystal).", "HSE06": 5.12, "DD-r²SCAN": 5.5, "HISS": 5.84, "r²SCAN": 4.27}, {"member": "Sr_Hf–v_O", "note": "It lies on site 2 of O's 4 kinds (2 Hf and 1 Zr at a mean 2.11 Å in the crystal).", "HSE06": 4.8, "DD-r²SCAN": 5.24, "HISS": 5.5, "r²SCAN": 4.02}, {"member": "Y_Hf–v_O", "note": "It lies on site 4 of O's 4 kinds (2 Hf and 2 Zr at a mean 2.19 Å in the crystal). -2 is never the stable charge. Its own record has further notes. It's outside the gap in r²SCAN.", "HSE06": 5.38, "DD-r²SCAN": 5.76, "HISS": 6.12, "r²SCAN": 4.51}, {"member": "Y_Zr–v_O", "note": "It lies on site 1 of O's 4 kinds (1 Hf and 2 Zr at a mean 2.11 Å in the crystal). -2 is never the stable charge. Its own record has further notes.", "HSE06": 5.32, "DD-r²SCAN": 5.72, "HISS": 6.06, "r²SCAN": 4.46}, {"member": "La_Hf–v_O", "note": "It lies on site 2 of O's 4 kinds (2 Hf and 1 Zr at a mean 2.11 Å in the crystal).", "HSE06": 5.19, "DD-r²SCAN": 5.58, "HISS": 5.94, "r²SCAN": 4.32}, {"member": "La_Zr–v_O", "note": "It lies on site 1 of O's 4 kinds (1 Hf and 2 Zr at a mean 2.11 Å in the crystal). -2 is never the stable charge.", "HSE06": 5.25, "DD-r²SCAN": 5.65, "HISS": 6.0, "r²SCAN": 4.39}, {"member": "W_Hf–v_O", "note": "It lies on site 1 of O's 4 kinds (1 Hf and 2 Zr at a mean 2.11 Å in the crystal). -1 is never the stable charge. Its own record has further notes.", "HSE06": 4.51, "DD-r²SCAN": 4.99, "HISS": 5.3, "r²SCAN": 3.71}], "agreement": {"margin": 0.03, "all methods": {"on_each_member's_sign": {"agree": 13, "disagree": 0}, "on_each_pair's_order": {"agree": 69, "disagree": 0, "too_close_to_tell": 9}}, "DD-r²SCAN against HSE06": {"on_each_member's_sign": {"agree": 13, "disagree": 0}, "on_each_pair's_order": {"agree": 70, "disagree": 0, "too_close_to_tell": 8}, "mean_difference": 0.412, "mean_absolute_difference_as_percent_of_the_mean_size": 9.1, "mean_absolute_difference_in_changes_between_members_as_percent_of_their_mean_size": 3.2}, "HISS against HSE06": {"on_each_member's_sign": {"agree": 13, "disagree": 0}, "on_each_pair's_order": {"agree": 71, "disagree": 0, "too_close_to_tell": 7}, "mean_difference": 0.715, "mean_absolute_difference_as_percent_of_the_mean_size": 15.8, "mean_absolute_difference_in_changes_between_members_as_percent_of_their_mean_size": 5.8}, "r²SCAN against HSE06": {"on_each_member's_sign": {"agree": 13, "disagree": 0}, "on_each_pair's_order": {"agree": 70, "disagree": 0, "too_close_to_tell": 8}, "mean_difference": -0.816, "mean_absolute_difference_as_percent_of_the_mean_size": 18.0, "mean_absolute_difference_in_changes_between_members_as_percent_of_their_mean_size": 5.6}}}, {"quantity": "the mean of the two charges' relaxation energies, in eV", "methods_and_checks": ["DFT, in supercells of 120 to 224 sites, with the screened hybrid HSE06, r²SCAN with 1/ε∞ of exact exchange (DD-r²SCAN), the middle-range hybrid HISS and plain r²SCAN. Each has its own band edges and its own curves, along the line between the two charges' minima. A small v is a vacancy. These missed their lab check: 20 in HSE06, mostly in GaN, were too large by 0.17 eV on average (53% of their mean), as an offset and not a factor, though changes within a host were good to 28%."], "members": [{"member": "v_O", "note": "It lies on site 3 of O's 4 kinds (2 Hf and 2 Zr at a mean 2.19 Å in the crystal). r²SCAN's rests on an extended curve.", "HSE06": 0.72, "DD-r²SCAN": 0.75, "HISS": 0.79, "r²SCAN": 0.61}, {"member": "v_Hf–v_O", "note": "It lies on site 2 of O's 4 kinds (2 Hf and 1 Zr at a mean 2.11 Å in the crystal). -1 is never the stable charge. Its own record has further notes. r²SCAN's rests on an extended curve.", "HSE06": 1.4, "DD-r²SCAN": 1.46, "HISS": 1.59}, {"member": "v_O–v_Zr", "note": "It lies on site 1 of O's 4 kinds (1 Hf and 2 Zr at a mean 2.11 Å in the crystal). -1 is never the stable charge. Its own record has further notes.", "HSE06": 1.39, "DD-r²SCAN": 1.45, "HISS": 1.57, "r²SCAN": 1.06}, {"member": "N_O–v_O", "note": "It lies on site 3 of O's 4 kinds (2 Hf and 2 Zr at a mean 2.19 Å in the crystal) and site 4 of O's 4 kinds (2 Hf and 2 Zr at a mean 2.19 Å in the crystal). Its own record has further notes. HSE06's and r²SCAN's rest on an extended curve.", "HSE06": 0.71, "DD-r²SCAN": 0.74, "HISS": 0.77, "r²SCAN": 0.62}, {"member": "Si_Hf–v_O", "note": "It lies on site 2 of O's 4 kinds (2 Hf and 1 Zr at a mean 2.11 Å in the crystal). Its own record has further notes. In Si_Hf–v_O(-2), Si has left its site.", "HSE06": 0.96, "DD-r²SCAN": 0.99, "HISS": 1.07, "r²SCAN": 0.86}, {"member": "Sc_Hf–v_O", "note": "It lies on site 3 of O's 4 kinds (2 Hf and 2 Zr at a mean 2.19 Å in the crystal). Its own record has further notes. HSE06's, DD-r²SCAN's, HISS's and r²SCAN's rest on an extended curve.", "HSE06": 0.75, "DD-r²SCAN": 0.8, "HISS": 0.84, "r²SCAN": 0.66}, {"member": "Ga_Hf–v_O", "note": "It lies on site 2 of O's 4 kinds (2 Hf and 1 Zr at a mean 2.11 Å in the crystal). HSE06's and r²SCAN's rest on an extended curve.", "HSE06": 0.87, "DD-r²SCAN": 0.92, "HISS": 0.96, "r²SCAN": 0.77}, {"member": "Sr_Hf–v_O", "note": "It lies on site 2 of O's 4 kinds (2 Hf and 1 Zr at a mean 2.11 Å in the crystal).", "HSE06": 0.84, "DD-r²SCAN": 0.86, "HISS": 0.92, "r²SCAN": 0.73}, {"member": "Y_Hf–v_O", "note": "It lies on site 4 of O's 4 kinds (2 Hf and 2 Zr at a mean 2.19 Å in the crystal). -2 is never the stable charge. Its own record has further notes. HSE06's, DD-r²SCAN's, HISS's and r²SCAN's rest on an extended curve.", "HSE06": 0.73, "DD-r²SCAN": 0.76, "HISS": 0.79}, {"member": "Y_Zr–v_O", "note": "It lies on site 1 of O's 4 kinds (1 Hf and 2 Zr at a mean 2.11 Å in the crystal). -2 is never the stable charge. Its own record has further notes. HSE06's and r²SCAN's rest on an extended curve.", "HSE06": 0.82, "DD-r²SCAN": 0.86, "HISS": 0.9, "r²SCAN": 0.74}, {"member": "La_Hf–v_O", "note": "It lies on site 2 of O's 4 kinds (2 Hf and 1 Zr at a mean 2.11 Å in the crystal). r²SCAN's rests on an extended curve.", "HSE06": 0.73, "DD-r²SCAN": 0.78, "HISS": 0.81, "r²SCAN": 0.65}, {"member": "La_Zr–v_O", "note": "It lies on site 1 of O's 4 kinds (1 Hf and 2 Zr at a mean 2.11 Å in the crystal). -2 is never the stable charge. r²SCAN's rests on an extended curve.", "HSE06": 0.8, "DD-r²SCAN": 0.85, "HISS": 0.88, "r²SCAN": 0.73}, {"member": "W_Hf–v_O", "note": "It lies on site 1 of O's 4 kinds (1 Hf and 2 Zr at a mean 2.11 Å in the crystal). -1 is never the stable charge. Its own record has further notes.", "HSE06": 0.88, "DD-r²SCAN": 0.91, "HISS": 0.96, "r²SCAN": 0.8}]}, {"quantity": "the classical barrier to capturing an electron, in eV, where the level is in the gap and the curves give one under 2.5", "methods_and_checks": ["DFT, in supercells of 120 to 224 sites, with the screened hybrid HSE06, r²SCAN with 1/ε∞ of exact exchange (DD-r²SCAN), the middle-range hybrid HISS and plain r²SCAN. Each has its own band edges and its own curves, along the line between the two charges' minima. A small v is a vacancy. These missed their lab check: half of 16 in HSE06 were 0.12 to 2.3 eV where the measured activation energy is under 0.09, so a high one doesn't show that the real capture is slow."], "members": [{"member": "v_O", "note": "It lies on site 3 of O's 4 kinds (2 Hf and 2 Zr at a mean 2.19 Å in the crystal).", "HSE06": 0.05, "DD-r²SCAN": 0.0, "HISS": 0.03}, {"member": "v_Hf–v_O", "note": "It lies on site 2 of O's 4 kinds (2 Hf and 1 Zr at a mean 2.11 Å in the crystal). -1 is never the stable charge. Its own record has further notes."}, {"member": "v_O–v_Zr", "note": "It lies on site 1 of O's 4 kinds (1 Hf and 2 Zr at a mean 2.11 Å in the crystal). -1 is never the stable charge. Its own record has further notes. HSE06's and r²SCAN's rest on an extended curve."}, {"member": "N_O–v_O", "note": "It lies on site 3 of O's 4 kinds (2 Hf and 2 Zr at a mean 2.19 Å in the crystal) and site 4 of O's 4 kinds (2 Hf and 2 Zr at a mean 2.19 Å in the crystal). Its own record has further notes. r²SCAN's rests on an extended curve.", "HSE06": 0.05, "DD-r²SCAN": 0.0, "HISS": 0.03}, {"member": "Si_Hf–v_O", "note": "It lies on site 2 of O's 4 kinds (2 Hf and 1 Zr at a mean 2.11 Å in the crystal). Its own record has further notes. In Si_Hf–v_O(-2), Si has left its site.", "HSE06": 0.0, "DD-r²SCAN": 0.01, "HISS": 0.01, "r²SCAN": 0.06}, {"member": "Sc_Hf–v_O", "note": "It lies on site 3 of O's 4 kinds (2 Hf and 2 Zr at a mean 2.19 Å in the crystal). Its own record has further notes. DD-r²SCAN's, HISS's and r²SCAN's rest on an extended curve.", "HSE06": 0.07, "DD-r²SCAN": 0.01, "HISS": 0.05}, {"member": "Ga_Hf–v_O", "note": "It lies on site 2 of O's 4 kinds (2 Hf and 1 Zr at a mean 2.11 Å in the crystal). HSE06's rests on an extended curve.", "HSE06": 0.04, "DD-r²SCAN": 0.0, "HISS": 0.04}, {"member": "Sr_Hf–v_O", "note": "It lies on site 2 of O's 4 kinds (2 Hf and 1 Zr at a mean 2.11 Å in the crystal).", "HSE06": 0.0, "DD-r²SCAN": 0.02, "HISS": 0.0, "r²SCAN": 0.02}, {"member": "Y_Hf–v_O", "note": "It lies on site 4 of O's 4 kinds (2 Hf and 2 Zr at a mean 2.19 Å in the crystal). -2 is never the stable charge. Its own record has further notes. HSE06's, DD-r²SCAN's and HISS's rest on an extended curve.", "HSE06": 0.08, "DD-r²SCAN": 0.01, "HISS": 0.05}, {"member": "Y_Zr–v_O", "note": "It lies on site 1 of O's 4 kinds (1 Hf and 2 Zr at a mean 2.11 Å in the crystal). -2 is never the stable charge. Its own record has further notes. r²SCAN's rests on an extended curve.", "HSE06": 0.08, "DD-r²SCAN": 0.01, "HISS": 0.06}, {"member": "La_Hf–v_O", "note": "It lies on site 2 of O's 4 kinds (2 Hf and 1 Zr at a mean 2.11 Å in the crystal).", "HSE06": 0.03, "DD-r²SCAN": 0.0, "HISS": 0.02}, {"member": "La_Zr–v_O", "note": "It lies on site 1 of O's 4 kinds (1 Hf and 2 Zr at a mean 2.11 Å in the crystal). -2 is never the stable charge. r²SCAN's rests on an extended curve.", "HSE06": 0.05, "DD-r²SCAN": 0.0, "HISS": 0.04}, {"member": "W_Hf–v_O", "note": "It lies on site 1 of O's 4 kinds (1 Hf and 2 Zr at a mean 2.11 Å in the crystal). -1 is never the stable charge. Its own record has further notes.", "HSE06": 0.02, "DD-r²SCAN": 0.06, "HISS": 0.02, "r²SCAN": 0.0}]}, {"quantity": "the classical barrier to capturing a hole, in eV, where the level is in the gap and the curves give one under 2.5", "methods_and_checks": ["DFT, in supercells of 120 to 224 sites, with the screened hybrid HSE06, r²SCAN with 1/ε∞ of exact exchange (DD-r²SCAN), the middle-range hybrid HISS and plain r²SCAN. Each has its own band edges and its own curves, along the line between the two charges' minima. A small v is a vacancy. These missed their lab check: half of 16 in HSE06 were 0.12 to 2.3 eV where the measured activation energy is under 0.09, so a high one doesn't show that the real capture is slow."], "members": [{"member": "v_O", "note": "It lies on site 3 of O's 4 kinds (2 Hf and 2 Zr at a mean 2.19 Å in the crystal). HSE06's is over 2.5."}, {"member": "v_Hf–v_O", "note": "It lies on site 2 of O's 4 kinds (2 Hf and 1 Zr at a mean 2.11 Å in the crystal). -1 is never the stable charge. Its own record has further notes. HSE06's, DD-r²SCAN's, HISS's and r²SCAN's rest on an extended curve.", "HSE06": 0.0, "DD-r²SCAN": 0.02, "HISS": 0.03, "r²SCAN": 0.01}, {"member": "v_O–v_Zr", "note": "It lies on site 1 of O's 4 kinds (1 Hf and 2 Zr at a mean 2.11 Å in the crystal). -1 is never the stable charge. Its own record has further notes. HSE06's, DD-r²SCAN's, HISS's and r²SCAN's rest on an extended curve.", "HSE06": 0.0, "DD-r²SCAN": 0.03, "HISS": 0.04, "r²SCAN": 0.01}, {"member": "N_O–v_O", "note": "It lies on site 3 of O's 4 kinds (2 Hf and 2 Zr at a mean 2.19 Å in the crystal) and site 4 of O's 4 kinds (2 Hf and 2 Zr at a mean 2.19 Å in the crystal). Its own record has further notes. HSE06's is over 2.5."}, {"member": "Si_Hf–v_O", "note": "It lies on site 2 of O's 4 kinds (2 Hf and 1 Zr at a mean 2.11 Å in the crystal). Its own record has further notes. In Si_Hf–v_O(-2), Si has left its site. HSE06's is over 2.5."}, {"member": "Sc_Hf–v_O", "note": "It lies on site 3 of O's 4 kinds (2 Hf and 2 Zr at a mean 2.19 Å in the crystal). Its own record has further notes. HSE06's is over 2.5."}, {"member": "Ga_Hf–v_O", "note": "It lies on site 2 of O's 4 kinds (2 Hf and 1 Zr at a mean 2.11 Å in the crystal). HSE06's is over 2.5."}, {"member": "Sr_Hf–v_O", "note": "It lies on site 2 of O's 4 kinds (2 Hf and 1 Zr at a mean 2.11 Å in the crystal). HSE06's is over 2.5."}, {"member": "Y_Hf–v_O", "note": "It lies on site 4 of O's 4 kinds (2 Hf and 2 Zr at a mean 2.19 Å in the crystal). -2 is never the stable charge. Its own record has further notes. HSE06's is over 2.5."}, {"member": "Y_Zr–v_O", "note": "It lies on site 1 of O's 4 kinds (1 Hf and 2 Zr at a mean 2.11 Å in the crystal). -2 is never the stable charge. Its own record has further notes. HSE06's is over 2.5."}, {"member": "La_Hf–v_O", "note": "It lies on site 2 of O's 4 kinds (2 Hf and 1 Zr at a mean 2.11 Å in the crystal). HSE06's is over 2.5."}, {"member": "La_Zr–v_O", "note": "It lies on site 1 of O's 4 kinds (1 Hf and 2 Zr at a mean 2.11 Å in the crystal). -2 is never the stable charge. HSE06's is over 2.5."}, {"member": "W_Hf–v_O", "note": "It lies on site 1 of O's 4 kinds (1 Hf and 2 Zr at a mean 2.11 Å in the crystal). -1 is never the stable charge. Its own record has further notes. HSE06's is over 2.5."}], "agreement": {"margin": 0.03, "all methods": {"on_each_member's_sign": {"agree": 0, "disagree": 0, "too_close_to_tell": 2}, "on_each_pair's_order": {"agree": 0, "disagree": 0, "too_close_to_tell": 1}}, "DD-r²SCAN against HSE06": {"on_each_member's_sign": {"agree": 0, "disagree": 0, "too_close_to_tell": 2}, "on_each_pair's_order": {"agree": 0, "disagree": 0, "too_close_to_tell": 1}, "mean_difference": 0.025, "mean_absolute_difference_as_percent_of_the_mean_size": null, "mean_absolute_difference_in_changes_between_members_as_percent_of_their_mean_size": null}, "HISS against HSE06": {"on_each_member's_sign": {"agree": 0, "disagree": 0, "too_close_to_tell": 2}, "on_each_pair's_order": {"agree": 0, "disagree": 0, "too_close_to_tell": 1}, "mean_difference": 0.035, "mean_absolute_difference_as_percent_of_the_mean_size": null, "mean_absolute_difference_in_changes_between_members_as_percent_of_their_mean_size": null}, "r²SCAN against HSE06": {"on_each_member's_sign": {"agree": 0, "disagree": 0, "too_close_to_tell": 2}, "on_each_pair's_order": {"agree": 0, "disagree": 0, "too_close_to_tell": 1}, "mean_difference": 0.01, "mean_absolute_difference_as_percent_of_the_mean_size": null, "mean_absolute_difference_in_changes_between_members_as_percent_of_their_mean_size": null}}}]}